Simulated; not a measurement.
{"property": "core-level binding energies and their shifts (XPS)", "surface": "bare Pd(111)", "species": "HfCl4 (hafnium tetrachloride), adsorbed whole. Its Hf is bonded to 3 Pd of the surface; 3 of its Cl are each bonded to 1 Pd of the surface.", "structure_from": "r²SCAN+rVV10 in our DFT code relaxed it, after a search with a learned potential. It's the lowest structure found in which the adsorbate stays whole, and its reactions, which may lead lower, weren't searched for. In that functional it lies at -2.24 eV from the clean slab and the free adsorbate.", "series": ["Core levels after adsorption of compounds of Hf on bare Pd(111), changing the ligands", "Core levels after adsorption of the compounds MCl4 on bare Pd(111), changing the central atom M", "Core levels after adsorption of HfCl4 on the close-packed faces of bare metals, changing the metal"], "slab": "The slab was cut from the bulk crystal, with 4 atomic layers. The lowest 2 are held at the bulk's places. Here its cell has 64 Pd, Hf and 4 Cl in all, on 1.05 nm², which makes 0.95 of the added species per nm².", "definition": "A binding energy is the energy that takes one electron out of that atom's core shell, with the other electrons relaxed and the nuclei held, as in the main line of an X-ray photoelectron spectrum (XPS). It counts from the Fermi level. For a shift from a gas, the clean face's work function is added. A shift is this line less the other, so that a positive one is a higher binding energy. Its initial-state part is the change in the depth of the shell's Kohn–Sham level without a hole, and its final-state part is the rest, which is negative where the hole is better screened. Satellites, multiplets and vibrations are left out.", "method": "Plane-wave PAW DFT in VASP 6.6.1, in r²SCAN, RPBE and PBEsol, all on that one structure, with a cutoff of 450 eV, real-space projectors, Gaussian smearing of 0.15 eV, a shifted 3×3 mesh, and the Coulomb kernel cut off across the vacuum. The PAW files are Pd, Hf_sv_GW and Cl_GW. Each energy is the difference of two self-consistent total energies, with and without the hole (ΔSCF). The hole is spherical and has no spin, and the rest of the core is frozen. The runs have no spin. The electron goes to the Fermi level. Our own classical correction, for a charge and its mirror image with the calculated dipole, takes out the repulsion of the hole's periodic images. Charges are Bader's, from critic2, and count the hole's own. They're only a rough guide to a shift, since a hole makes its atom's basin swell, and the border between two atoms of one element moves easily. So a species' gain of Bader electrons overstates what the hole draws from the slab, most of all where its atom is bonded to the surface. A bond here is a distance within about 0.4 Å of the sum of two covalent radii.", "scale": "The calculation gives only differences, so each functional is made to match one measured line of each element, which no shift depends on: Hf 4f7/2 at 14.2 eV from the Fermi level in hafnium (as given by the X-Ray Data Booklet); Cl 2p3/2 at 207.39 eV in HCl gas (as given by Beach, 1985); Pd 3d5/2 at 335.08 eV from the Fermi level in palladium (as given by NIST Technical Note 1289).", "known_errors": "Our lab check was on faces of metals, clean and with atoms or small molecules. r²SCAN missed 19 measured shifts of the substrate's own top atoms by 0.07 eV on average, or 20% of their mean size (RPBE by 0.06 eV and PBEsol by 0.06 eV), and by 0.1 at most, and had the right sign in 15 of the 15 of 0.2 eV or more. It missed 34 binding energies by 0.20 eV on average, or 0.05% (RPBE by 0.26 eV and PBEsol by 0.27 eV), and by 0.7 at most. In a change of those from one species or surface to another it missed by 0.29 eV, or 23% of the changes' mean size. That met our own marks. It had no case like this one, with such a species on this sort of substrate, so these values' errors may be larger. A transition metal's own line in a compound is less sure: r²SCAN missed 6 measured shifts of Ti, Cr, Fe and Co between gases by 0.45 eV on average, or 18% (HSE06 by 0.30 eV). The scale of Hf is set in a metallic crystal, and carries over to other materials less well. On such scales r²SCAN's binding energies of gases were off from measurements by -0.1 to +0.1 eV for Sn, -1.2 to -0.3 eV for Ti, -1.1 to -0.3 eV for Cr, +0.3 to +0.4 eV for Fe and +0.2 to +0.9 eV for Co (at most 0.3%), and no other element was tested. A distance between such a line and another element's has that error too, and shifts between like compounds should be surer. On the molecules by which we chose the PAW files, r²SCAN's shifts differed on average from those of all-electron PySCF, whose whole core relaxes, by 0.04 eV for Hf (2%; 3 molecules; 0.25 eV in the final-state part alone), 0.09 eV for Cl (3%; 7 molecules; 0.03 eV in the final-state part alone) and 0.12 eV for Pd (in a shift of only 0.0; 2 molecules; 0.01 eV in the final-state part alone). In tests on Al, Cu or Ru, a line moved by 0.02 eV on average and 0.07 at most with the holes twice as far apart, at the same coverage (6 holes, in PBEsol); by 0.01 eV on average and 0.02 at most with a finer k-mesh (6 holes, in PBEsol); by 0.04 eV on average and 0.14 at most with a cutoff of 600 eV and exact projectors (6 holes, in r²SCAN). At the top of a tall species the holes' distance moved one by 0.11 eV. No thicker slab of a metal was tested. No shift of a surface species from a free molecule was checked against measurements, and such a one also has the error of the face's vacuum level. The lines are for this coverage, and include the field of the species in the other cells. In three PBEsol tests outside metals, a quarter of the coverage moved a line by 0.14 to 0.37 eV, or 14 to 27% of the species' change to the vacuum level. A line also depends on its structure: bonds 0.02 Å shorter moved one molecule's Hf 4f by 0.22 eV.", "substrate": {"about": "Its own lines are of a hole in a supercell of 64 atoms of the bulk crystal, at the slab's calculated lattice. The scales' crystals have lattices of their own, so even a pure metal's line can differ a little from the one that sets its scale.", "binding_energy_eV": {"Pd 3d5/2": {"r²SCAN": 335.09, "RPBE": 335.09, "PBEsol": 335.09}}, "clean_face's_work_function_eV": {"r²SCAN": 5.28, "RPBE": 5.08, "PBEsol": 5.4}, "work_function_with_the_species_in_r²SCAN_eV": 5.86}, "lines": [{"line": "Hf 4f7/2", "atom": "Hf1", "which_is": "Hf in HfCl4, bonded to 4 Cl, and to 3 Pd of the surface", "atoms_like_it_with_itself": 1, "bond_lengths_ang": {"Cl": [2.35, 2.46, 2.47, 2.47], "surface Pd": [2.78, 2.78, 2.78]}, "height_over_the_clean_face's_outermost_heavy_atom_ang": 2.3, "binding_energy_eV": {"r²SCAN": 15.74, "RPBE": 15.59, "PBEsol": 15.47}, "shifts": [{"from": "free HfCl4's Hf bonded to 4 Cl", "eV": {"r²SCAN": -3.25, "RPBE": -3.25, "PBEsol": -3.02}, "initial-state_part_in_r²SCAN_eV": -0.4, "final-state_part_in_r²SCAN_eV": -2.85}], "in_r²SCAN": {"bader_charge_without_and_with_the_hole_e": [2.18, 1.98], "species'_gain_of_bader_electrons_with_the_hole": 0.97, "correction_for_the_hole's_images_already_included_eV": -0.01}}, {"line": "Cl 2p3/2", "atom": "Cl2", "which_is": "Cl in HfCl4, bonded to Hf, and to Pd of the surface", "atoms_like_it_with_itself": 3, "bond_lengths_ang": {"Hf": [2.46], "surface Pd": [2.43]}, "height_over_the_clean_face's_outermost_heavy_atom_ang": 2.4, "binding_energy_eV": {"r²SCAN": 198.25, "RPBE": 198.3, "PBEsol": 198.3}, "shifts": [{"from": "free HfCl4's Cl bonded to Hf", "eV": {"r²SCAN": -2.6, "RPBE": -2.65, "PBEsol": -2.44}, "initial-state_part_in_r²SCAN_eV": 0.26, "final-state_part_in_r²SCAN_eV": -2.86}], "in_r²SCAN": {"bader_charge_without_and_with_the_hole_e": [-0.53, -0.01], "species'_gain_of_bader_electrons_with_the_hole": 0.57, "correction_for_the_hole's_images_already_included_eV": -0.02}}, {"line": "Cl 2p3/2", "atom": "Cl3", "which_is": "Cl in HfCl4, bonded to Hf", "atoms_like_it_with_itself": 1, "bond_lengths_ang": {"Hf": [2.35]}, "height_over_the_clean_face's_outermost_heavy_atom_ang": 4.6, "doubt": "The hole draws much of an electron from the slab, although it lies over 4 Å above the surface. That state may be weak in a spectrum, whose main line would then lie higher.", "binding_energy_eV": {"r²SCAN": 197.74, "RPBE": 197.83, "PBEsol": 197.83}, "shifts": [{"from": "free HfCl4's Cl bonded to Hf", "eV": {"r²SCAN": -3.11, "RPBE": -3.12, "PBEsol": -2.92}, "initial-state_part_in_r²SCAN_eV": -1.05, "final-state_part_in_r²SCAN_eV": -2.06}], "in_r²SCAN": {"bader_charge_without_and_with_the_hole_e": [-0.59, 0.04], "species'_gain_of_bader_electrons_with_the_hole": 0.69, "correction_for_the_hole's_images_already_included_eV": -0.18}}, {"line": "Pd 3d5/2", "atom": "Pd4", "which_is": "surface Pd bonded to 9 Pd, and to Hf of the species", "atoms_like_it_with_itself": 3, "bond_lengths_ang": {"Pd": "2.74 to 2.77", "species Hf": [2.78]}, "height_over_the_clean_face's_outermost_heavy_atom_ang": 0.0, "binding_energy_eV": {"r²SCAN": 335.28, "RPBE": 335.23, "PBEsol": 335.2}, "shifts": [{"from": "the substrate's own line", "eV": {"r²SCAN": 0.19, "RPBE": 0.14, "PBEsol": 0.12}, "initial-state_part_in_r²SCAN_eV": -0.26, "final-state_part_in_r²SCAN_eV": 0.45}], "in_r²SCAN": {"bader_charge_without_and_with_the_hole_e": [-0.14, 0.09], "correction_for_the_hole's_images_already_included_eV": 0.0}}, {"line": "Pd 3d5/2", "atom": "Pd5", "which_is": "surface Pd bonded to 9 Pd, and to Cl of the species", "atoms_like_it_with_itself": 3, "bond_lengths_ang": {"Pd": "2.74 to 2.82", "species Cl": [2.43]}, "height_over_the_clean_face's_outermost_heavy_atom_ang": 0.1, "binding_energy_eV": {"r²SCAN": 335.14, "RPBE": 335.11, "PBEsol": 335.12}, "shifts": [{"from": "the substrate's own line", "eV": {"r²SCAN": 0.06, "RPBE": 0.03, "PBEsol": 0.03}, "initial-state_part_in_r²SCAN_eV": -0.06, "final-state_part_in_r²SCAN_eV": 0.12}], "in_r²SCAN": {"bader_charge_without_and_with_the_hole_e": [0.09, 0.25], "correction_for_the_hole's_images_already_included_eV": 0.0}}], "agreement_of_the_functionals": {"shifts_whose_sign_they_agree_on": 4, "shifts_whose_sign_they_disagree_on": 0, "other_shifts_within_0.1_eV_of_zero_in_one_or_more": 1, "their_mean_span": "0.15 eV, or 8% of the shifts' mean size"}, "clean_face's_top_atoms'_binding_energies_in_r²SCAN_eV": ["Pd bonded to 9 Pd, 0.0 Å deep: 334.83", "Pd bonded to 12 Pd, 2.2 Å deep: 335.02"], "structure": {"about": "In Å, with z along the outward normal. The atoms with lines are numbered, and the rest of the species and the slab's nearest atoms follow.", "cell_ang": [[11.004, 0.0, 0.0], [-5.502, 9.529, 0.0], [0.0, 0.0, 22.0]], "atoms": ["Hf1 0.00 0.00 0.00", "Cl2 -0.04 2.46 0.12", "Cl3 0.01 -0.01 2.35", "Pd4 1.38 0.79 -2.28", "Pd5 2.74 -1.58 -2.21", "Cl -2.15 -1.20 0.12", "Cl 2.14 -1.23 0.12", "Pd 0.00 3.16 -2.21", "Pd -2.74 -1.58 -2.21", "Pd 0.00 -1.59 -2.28", "Pd -1.37 0.79 -2.28", "Pd 1.37 -0.79 -4.54", "Pd 4.13 -3.97 -2.29", "Pd 4.14 0.81 -2.29", "Pd 2.77 3.18 -2.29", "Pd 5.50 -1.59 -2.29", "Pd 0.00 1.59 -4.54", "Pd 2.75 1.59 -4.55", "Pd 1.37 -3.99 -2.29", "Pd 2.75 -3.16 -4.52", "Pd 4.11 -0.80 -4.52"]}, "run_times": ["the ground state of a slab in VASP, in PBEsol and then RPBE and then r²SCAN (69 atoms): 2,413 s on 16 vCPUs (Intel Xeon).", "a core hole of a slab in VASP, in PBEsol and then RPBE and then r²SCAN, 5 runs (69 atoms): 2,077 to 3,662 s each on 16 vCPUs (AMD EPYC, Intel Xeon)."]}